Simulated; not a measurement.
{"molecule": "YCp2(SH)", "what": "The cross section and rate for the ionisation of bis(cyclopentadienyl)(sulfanyl)yttrium by electrons, with its polarisability, in the gas", "formula": "C10H11SY", "ligands": {"Cp": "cyclopentadienyl", "SH": "sulfanyl"}, "about": "Each species is calculated as one molecule in vacuum, in its lowest form found. Molecules are chosen to fill series, and some have never been made.", "series": ["The ions of MCp2(SH), in the gas", "The ions of YCp2X, in the gas", "The ions of YCp₃₋ₙ(SH)ₙ, in the gas"], "method": {"structure": "The lowest form found of the neutral, a singlet, from starts that the learned potential OrbMol-v2 proposed. It was relaxed in ωB97X-D3(BJ), in PySCF.", "cross_section": "The binary-encounter-Bethe (BEB) model of Kim and Rudd (Phys. Rev. A 50, 3954), a formula with no fitted constant, on the binding and kinetic energies of Hartree–Fock orbitals from PySCF 2.15.1. Those are in def2-TZVP. The level with the largest share (60%) of the orbital that ωB97X-D3(BJ)'s ion lacks is moved to ωB97M-V's vertical ionisation energy, as is any that lies above that, and the others keep Hartree–Fock's energies, which are often too deep. The rates depend strongly on those levels, so they're rougher than the peak. It's the total over all the ions that a collision gives, but leaves out excitation followed by autoionisation. Orbitals of like energies are listed together. Atoms beyond Ne have that basis uncontracted, and SBKJC core potentials, after Huo and Kim (Chem. Phys. Lett. 319, 576). Ionisation from those cores is left out.", "on_G₀W₀'s_levels": "The same sum, on ωB97X-D3(BJ)'s orbitals in that basis, with their binding energies from PySCF's G₀W₀ (density-fitted, by analytic continuation), and with no level moved. Each estimates a band of the photoelectron spectrum, without spin–orbit coupling, though beyond about 20 eV a real band often breaks up into satellites. Levels that DFT puts deeper than 40 eV only keep DFT's energies, and are marked so. A level's make-up is Löwdin's, in the free atoms' orbitals.", "dipole_and_polarisability": "ωB97M-V without its VV10 term, in PySCF, with all electrons in x2c-TZVPPall and diffuse functions. The polarisability is the electronic part alone, from the dipole in small static fields."}, "checks_against_measurements": ["On 1 measured peak cross section of a transition metal's compound, BEB on Hartree–Fock's levels is off by 0.30 Å² (2.0%), but that is too few to judge. BEB on G₀W₀'s levels is off by 9.7%.", "The rates, and the cross sections away from the peak, aren't checked.", "On 23 measured first photoelectron bands of transition metals' compounds (mostly closed shells), G₀W₀ is off by a mean of 0.25 eV (2.6%) and at most 0.7 eV, which passes the limit of 5% that was set beforehand. Their deeper levels aren't checked.", "On 16 measured polarisabilities (of hydrides, halides, three metallocenes and OsO4), ωB97M-V is off by a mean of 0.31 Å³ (3.6%), which passes the limit of 6% that was set beforehand, as do its trends. It had no case like this one, so this counts as unchecked."], "vertical_ionisation_energy_eV": {"ωB97M-V": 8.58, "PBE0-D3(BJ)": 8.26, "r²SCAN-D4": 8.07, "B2GP-PLYP-D3(BJ)": 8.51}, "Hartree–Fock_orbitals_[binding_eV,kinetic_eV,electrons]": [[8.8, 29.5, 2], [9.0, 21.7, 2, "moved to the ionisation energy"], [9.1, 23.4, 2], [9.4, 27.7, 4], [9.8, 21.0, 2], [13.3, 19.1, 2], [14.1, 27.2, 2], [14.6, 36.6, 8], [15.1, 24.9, 2], [15.3, 33.9, 8], [19.5, 25.8, 4], [20.4, 35.5, 8], [24.1, 12.6, 2], [26.4, 41.2, 8], [31.7, 39.7, 4], [35.5, 34.8, 6], [60.3, 24.3, 2], [305.9, 435.9, 20]], "BEB_cross_section_Å²": {"10 eV": 0.964, "12 eV": 3.26, "15 eV": 6.46, "20 eV": 12.6, "30 eV": 21.3, "50 eV": 28.3, "70 eV": 29.5, "100 eV": 28.4, "200 eV": 22.2, "500 eV": 12.9, "1000 eV": 7.77}, "its_peak": {"eV": 70, "Å²": 29.5}, "BEB_rate_coefficient_for_Maxwellian_electrons_m³_per_s": {"kT = 2 eV": {"value": 1.5e-15, "with_the_methods'_highest_and_lowest_ionisation_energies": [1.5e-15, 1.6e-15]}, "kT = 3 eV": {"value": 9.5e-15, "with_the_methods'_highest_and_lowest_ionisation_energies": [9.5e-15, 1e-14]}, "kT = 5 eV": {"value": 5.1e-14, "with_the_methods'_highest_and_lowest_ionisation_energies": [5.1e-14, 5.3e-14]}, "kT = 10 eV": {"value": 2.3e-13, "with_the_methods'_highest_and_lowest_ionisation_energies": [2.3e-13, 2.3e-13]}}, "on_G₀W₀'s_levels": {"G₀W₀_levels_[binding_eV,kinetic_eV,electrons,make-up]": [[8.7, 17.2, 2, "88% S 3p"], [8.7, 30.1, 2, "75% C 2p"], [8.9, 30.1, 2, "94% C 2p"], [9.1, 23.5, 2, "59% S 3p, 33% C 2p"], [9.3, 28.9, 4, "76% C 2p"], [12.5, 19.5, 2, "52% S 3p, 24% H 1s"], [12.9, 30.1, 2, "87% C 2p"], [13.2, 36.8, 8, "78% C 2p"], [13.6, 25.2, 2, "87% C 2p"], [13.9, 34.8, 8, "70% C 2p, 26% H 1s"], [17.6, 26.3, 4, "56% C 2p, 30% H 1s"], [18.1, 36.3, 8, "48% C 2p, 25% C 2s"], [20.5, 12.7, 2, "70% S 3s"], [22.6, 42.0, 8, "54% C 2s, 29% C 2p"], [26.8, 40.0, 4, "60% C 2s, 21% C 2p"], [31.8, 35.0, 6, "93% Y 4p"], [53.5, 24.4, 2, "96% Y 4s", "DFT's"], [279.9, 435.4, 20, "99% C 1s", "DFT's"]], "BEB_cross_section_Å²": {"10 eV": 1.22, "12 eV": 3.58, "15 eV": 7.74, "20 eV": 14.9, "30 eV": 24.7, "50 eV": 32.2, "70 eV": 33.3, "100 eV": 31.8, "200 eV": 24.6, "500 eV": 14.2, "1000 eV": 8.55}, "its_peak": {"eV": 68, "Å²": 33.3}, "BEB_rate_coefficient_for_Maxwellian_electrons_m³_per_s": {"kT = 2 eV": 1.7e-15, "kT = 3 eV": 1.1e-14, "kT = 5 eV": 5.9e-14, "kT = 10 eV": 2.6e-13}, "agreement": "Its first level, at 8.68 eV, is 1% above ωB97M-V's vertical ionisation energy. Its peak is 13% above that on Hartree–Fock's levels, and its rate at kT = 3 eV is 16% above theirs."}, "in_ωB97M-V": {"dipole_moment_D": 3.44, "mean_polarisability_Å³": 24.0}, "atoms_in_ωB97X-D3(BJ)_Å": "Y 0.000 0.000 0.000; C 2.082 0.946 -1.219; C 0.968 1.608 -1.799; C 0.390 2.447 -0.814; C 1.146 2.304 0.377; C 2.192 1.378 0.129; H 2.749 0.246 -1.724; H 0.620 1.500 -2.828; H -0.485 3.083 -0.947; H 0.959 2.826 1.318; H 2.958 1.067 0.841; C 0.791 -1.722 1.783; C 1.544 -2.009 0.617; C 0.652 -2.492 -0.373; C -0.654 -2.520 0.188; C -0.568 -2.045 1.518; H 1.190 -1.350 2.728; H 2.621 -1.881 0.501; H 0.925 -2.818 -1.379; H -1.563 -2.851 -0.317; H -1.400 -1.946 2.218; S -2.465 0.727 -0.170; H -3.002 -0.421 0.270", "run_times": ["ωB97X-D3(BJ) relaxations of a neutral species, with its vibrations, and its single points in four functionals and with spin–orbit coupling, and its ions at that structure, its Hartree–Fock orbitals and its dipole in small fields, in PySCF (23 atoms): 1,510 s on 16 vCPUs (AMD EPYC).", "ωB97X-D3(BJ) single points of a neutral and its cation, with the neutral's Hartree–Fock orbitals and G0W0 levels, in PySCF (23 atoms): 524 s on 16 vCPUs (AMD EPYC)."]}